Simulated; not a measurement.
{"formula": "AlP", "space_group": "P6_3mc", "property": "large polarons", "method": {"name": "r²SCAN, by Fröhlich's model and Feynman's solution of it, from the band masses, the Born charges and the vibrations at Γ", "program": "dft", "known_error": "In our tests on six simple semiconductors and halides, the electrons' coupling lay within 20% of the value that follows from measurements in five (listed by Devreese, arXiv:cond-mat/0004497) and was half of it in CuCl (whose measured phonon we took from memory), and holes, edges of d or f bands and compounds of Pb, Bi or Po weren't tested."}, "notes": ["Masses are in electron masses, at the polar phonons' energy from each band edge, and α is the Fröhlich coupling. The model leaves out short-range forces, which can trap a carrier whatever its α.", "The remaining notes are on the crystal's structure and ground state.", "The gap in r²SCAN is typically 20 to 30% too narrow, by our tests."], "structure": {"cell": {"a": 3.868, "c": 6.35}, "sites": [["Al", "2b", "1/3", "2/3", 0], ["P", "2b", "1/3", "2/3", 0.3748]], "relaxed_in": "r²SCAN", "starting_structure": "a calculated one from the Alexandria database"}, "values": {"electron_frohlich_coupling": 0.306, "electron_polaron_binding_meV": 19, "electron_polaron_mass_m_e": 0.35, "hole_frohlich_coupling": 0.411, "hole_polaron_binding_meV": 25, "hole_polaron_mass_m_e": 1.0, "mean_longitudinal_polar_phonon_meV": 62}, "ground_state": {"method": "r²SCAN", "program": "dft", "energy_above_hull_meV_per_atom": 5, "magnetic_order": "none"}, "notes_on_the_results": {"notes": ["ε∞ is 7.38 and ε₀ is 9.58, and 1/ε∞ − 1/ε₀, as a mean over directions, is 0.0311. The longitudinal polar modes that screen most lie at about 62 meV.", "Electrons, at M: the conductivity mass is 0.32, and α uses ⟨√m⟩² = 0.43. Summed over the polar modes, α is 0.31, and with a mean phonon of 62 meV the length √(ħ/2mω) is 11.9 Å. The polaron is bound by 18.9 meV, and its mass is 0.35. With the band's anisotropy, the coupling is taken to add to the polaron's mass as α = 0.42 would in a round band. By direction and band, the masses run from about 0.14 to 1.0 or more, so one mass stands for them only roughly.", "Holes, at Γ: the conductivity mass is 0.93, and α uses ⟨√m⟩² = 0.79, over 2 bands. Summed over the polar modes, α is 0.41, and with a mean phonon of 62 meV the length √(ħ/2mω) is 8.9 Å. The polaron is bound by 25.5 meV, and its mass is 1.0. With the band's anisotropy, the coupling is taken to add to the polaron's mass as α = 0.46 would in a round band. By direction and band, the masses run from about 0.19 to 1.5 or more, so one mass stands for them only roughly.", "The remaining notes are on the crystal's structure and ground state.", "The crystal lies 5 meV per atom above another structure of this formula, a measured one (COD 9008831) in space group F-43m."]}, "run_times": {"this_property": ["r²SCAN DFPT Γ-point phonons, permittivity and Born charges with their ground state (4 atoms, 245 k-points, 486-point k-mesh for the density and further k-points of its own for the field's response): 30 s on 4 vCPUs (AMD EPYC).", "r²SCAN single point with band energies, 2 runs (4 atoms, 144 k-points): 6 s (bands at 49 k-points) and 8 s (bands at 42 k-points) on 4 vCPUs (AMD EPYC).", "Together these used 2.9 vCPU-minutes."]}}